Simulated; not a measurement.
{"formula": "AuBi2", "space_group": "Pa-3", "property": "orbital make-up of the electronic states", "method": {"name": "r²SCAN+rVV10, with Löwdin's projections of the states", "program": "our DFT code", "known_error": "In our tests on 61 crystals, our DFT code and VASP agreed within 0.05 eV on a centre and 1 point on a share nine times in ten, but another choice of orbitals often changes a share by 10 to 60% of itself, and typically moves a centre by 0.1 eV, or by 0.3 for an early metal's d and 0.7 for a metal's p."}, "notes": ["Our DFT code projects the states on free atoms' orbitals, made orthogonal by Löwdin's method, and our own script averages over energy, so counts and shares are approximate.", "A shell's centre is the mean energy of the middle 80% of its filled states, over all its element's atoms, and its marks are the means around their 10% and 90% points. Its count includes its share of the bonds, so a formally empty shell has one too.", "Energies are from the Fermi level, and states are counted down to −12 eV, or −17 for Bi 6s and Bi 6p. A shell may have gaps between its marks, so its centre is a mean and needn't be a level. Weight in a distant band can pull a mark far out, and the centre too.", "Densities of states are of both spins, and are converged to about 5%, except beside narrow peaks and in dips. Those at the Fermi level are averaged over about 0.1 eV, so beside a steep edge they take in its tail.", "The rest of the states lies in shells that aren't named, such as most elements' outer s, or in no orbital, as between the atoms. Most metals' empty p shells aren't projected on, so their neighbours' counts and shares take in part of that weight.", "These states are calculated without spin–orbit coupling, which would split Au 5d and Bi 6p."], "values": {"filled_shells": {"Au 5d": {"electrons_per_atom": 9.6, "centre_eV": -5.07, "lower_mark_eV": -5.8, "upper_mark_eV": -4.0}, "Bi 6s": {"electrons_per_atom": 1.9, "centre_eV": -10.95, "lower_mark_eV": -12.4, "upper_mark_eV": -5.5}, "Bi 6p": {"electrons_per_atom": 3.2, "centre_eV": -2.91, "lower_mark_eV": -6.5, "upper_mark_eV": -0.6}}, "states_at_the_fermi_level_per_eV_per_atom": 0.47, "mean_states_per_eV_per_atom_in_ranges_from_the_fermi_level": {"−1.5 to 0 eV": 0.56, "−0.3 to 0 eV": 0.54, "0 to 0.3 eV": 0.39, "0 to 1.5 eV": 0.41}, "shares_at_the_fermi_level_percent": {"Bi 6p": 78, "Au 5d": 9, "Bi 6s": 5, "the rest": 8}, "states_at_the_fermi_level_per_eV_per_atom_of_its_element": {"Au 5d": 0.13, "Bi 6s": 0.038, "Bi 6p": 0.54}}, "structure": {"cell": {"a": 6.933}, "sites": [["Au", "4a", 0, 0, 0], ["Bi", "8c", 0.3723, 0.3723, 0.3723]], "relaxed_in": "r²SCAN+rVV10", "starting_structure": "a calculated one, made by putting other elements into a structure from the Materials Project or the Crystallography Open Database and relaxing it with the learned potential PET-OMat"}, "ground_state": {"method": "r²SCAN+rVV10", "program": "our DFT code", "energy_above_hull_meV_per_atom": 0, "magnetic_order": "none"}, "notes_on_the_results": {"notes": ["Within 1.5 eV of the Fermi level the density of states, per eV and atom and averaged over about 0.1 eV, is highest (0.85) at −1.10 eV. It stays above half of that from −1.58 to −0.88 eV, which reaches beyond those 1.5 eV. Within 1.5 eV of the Fermi level it is lowest (0.24) at +0.80 eV.", "The remaining notes are on the crystal's structure and ground state.", "Spin–orbit coupling takes the ground state's density of states at the Fermi level from 0.47 to 0.60 per eV per atom."]}, "run_times": {"this_property": ["Our DFT code, r²SCAN+rVV10 single point with density of states (12 atoms, 5×5×5 k-mesh, 10×10×10 k-mesh for the density of states): 14 s on 16 vCPUs (AMD EPYC)."]}}